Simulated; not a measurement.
{"formula": "UMo2O8", "space_group": "Pban", "property": "altermagnetism and spin splitting", "method": {"name": "r²SCAN+U (U = 1 eV on uranium and 2.7 eV on Mo)", "program": "dft", "known_error": "Its classing of a given order agreed with a second analysis for all 137 antiferromagnets in our tests, so it is as sure as the calculated order and structure."}, "notes": ["These values belong to the calculated collinear order, which may well not be the real one, and another order would have others.", "The values leave out spin–orbit coupling.", "The remaining notes are on the crystal's structure and ground state.", "The moments on uranium are the spins alone, without the orbital moment, which opposes the spin and is usually as large or larger. The real moments on uranium, and their order, may be quite different, or they may vanish.", "In our tests on UO₂, CeO₂ and CeF₃, the gap in r²SCAN+U was about 1 to 3 eV too narrow (against the measured gaps in Chen and Kaltsoyannis, J. Phys. Chem. C 126, 11426, 2022; Lukens et al., Chemical Science, 2023; and Itoh et al., Journal of Luminescence, 2009).", "r²SCAN+U can choose the wrong magnetic order, or give one to a crystal that really has none."], "structure": {"origin_choice": 2, "cell": {"a": 7.34, "b": 20.141, "c": 4.132}, "sites": [["U", "4i", 0.25, 0.0131, 0], ["Mo", "8m", 0.0025, 0.6607, 0.0943], ["O", "4g", 0.05, 0.25, 0], ["O", "4i", 0.25, 0.1334, 0], ["O", "4i", 0.25, 0.6733, 0], ["O", "4j", 0.25, 0.0146, 0.5], ["O", "8m", 0.0026, 0.6597, 0.5051], ["O", "8m", 0.0373, 0.5635, 0.0078]], "relaxed_in": "r²SCAN+U (U = 1 eV on uranium and 2.7 eV on Mo)", "starting_structure": "a measured one from the Crystallography Open Database"}, "values": {"is_altermagnet": false, "largest_spin_moment_within_a_sphere_μB": 0.92, "best_other_order_less_best_altermagnet_meV_per_magnetic_atom": -8.4}, "ground_state": {"method": "r²SCAN+U", "program": "dft", "energy_above_hull_meV_per_atom": 0, "magnetic_order": "antiferromagnetic"}, "notes_on_the_results": {"notes": ["In the calculated order, spins are parallel out to 3.71 Å, and opposed in all of the U–U pairs at 4.13 Å and in all at 5.55 Å. The real crystal's pattern can be another.", "It isn't an altermagnet, since a translation takes one spin's atoms to the other's, which makes the two spins' bands the same at every k-point. Of the orders that were searched, the best altermagnet lies 8.4 meV per U higher. That compares the best order of each sort on the structure and k-points of the search's rougher runs, and so leaves out what each gains by relaxing."]}}